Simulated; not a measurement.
{"formula": "Hf2ON2", "space_group": "P1", "property": "refractive index and optical absorption", "method": {"name": "r²SCAN by independent particles, moved to HSE06's gap, without excitons, local fields, phonons or spin–orbit coupling", "program": "dft", "known_error": "In our tests on 54 crystals with direct gaps over 1.2 eV, it missed the refractive index measured below the gap by 3% on average, while Abbe numbers were about a quarter too high, and absorption near the edge was often only half the measured."}, "notes": ["The onsets share the error of HSE06's gap. In our tests on 150 semiconductors to which it gave 1 to 4 eV, HSE06 missed the measured gap by 0.3 eV on average, and was up to about 1 eV too narrow in ionic ones.", "The remaining notes are on the crystal's structure and ground state.", "The gap in r²SCAN is typically 20 to 30% too narrow, by our tests."], "values": {"refractive_index_at_long_wavelengths": 2.47, "electronic_permittivity": 6.11, "refractive_index_at_589_nm": 2.57, "refractive_index_at_589_nm_by_polarisation": {"at 23° from b": 2.56, "at 32° from c": 2.56, "at 24° from a": 2.58}, "birefringence_at_long_wavelengths": 0.02, "birefringence_at_589_nm": 0.025, "abbe_number": 21, "onset_of_direct_absorption_at_1_per_μm_eV": 3.77, "onset_above_band_gap_eV": 0.59, "onset_of_direct_absorption_at_10_per_μm_eV": 4.28, "direct_absorption_at_589_nm_per_μm": 0, "efficiency_of_an_ideal_solar_cell_0.5_μm_thick_by_direct_absorption_percent": 0.7}, "structure": {"cell": {"a": 8.69, "b": 8.697, "c": 8.712, "alpha": 109.47, "beta": 109.54, "gamma": 109.3}, "sites": [["Hf", "1a", 0, 0, 0], ["Hf", "1a", 0.0053, 0.5154, 0.4898], ["Hf", "1a", 0.0399, 0.7629, 0.2881], ["Hf", "1a", 0.2229, 0.968, 0.7476], ["Hf", "1a", 0.2573, 0.2168, 0.4667], ["Hf", "1a", 0.2637, 0.7302, 0.9616], ["Hf", "1a", 0.2888, 0.5428, 0.2419], ["Hf", "1a", 0.4771, 0.2588, 0.2201], ["Hf", "1a", 0.5122, 0.5205, 0.0138], ["Hf", "1a", 0.5198, 0.0278, 0.51], ["Hf", "1a", 0.5481, 0.7709, 0.7932], ["Hf", "1a", 0.7218, 0.4798, 0.7546], ["Hf", "1a", 0.7545, 0.7901, 0.5286], ["Hf", "1a", 0.7645, 0.3011, 0.0397], ["Hf", "1a", 0.7881, 0.0433, 0.2468], ["Hf", "1a", 0.9693, 0.2594, 0.718], ["O", "1a", 0.0232, 0.0614, 0.778], ["O", "1a", 0.0604, 0.2917, 0.5203], ["O", "1a", 0.2311, 0.2858, 0.238], ["O", "1a", 0.273, 0.7848, 0.2308], ["O", "1a", 0.4578, 0.4745, 0.7278], ["O", "1a", 0.472, 0.2397, 0.9532], ["O", "1a", 0.4908, 0.7723, 0.5317], ["O", "1a", 0.9712, 0.519, 0.7354], ["N", "1a", 0.0011, 0.9732, 0.2316], ["N", "1a", 0.0453, 0.5012, 0.2637], ["N", "1a", 0.2315, 0.4648, 0.9662], ["N", "1a", 0.2481, 0.9789, 0.0152], ["N", "1a", 0.2789, 0.7462, 0.7251], ["N", "1a", 0.2858, 0.0264, 0.5519], ["N", "1a", 0.5143, 0.252, 0.4678], ["N", "1a", 0.5418, 0.7829, 0.0446], ["N", "1a", 0.5498, 0.5427, 0.2739], ["N", "1a", 0.7357, 0.2738, 0.2744], ["N", "1a", 0.7386, 0.9996, 0.4579], ["N", "1a", 0.7506, 0.2414, 0.7737], ["N", "1a", 0.7674, 0.0448, 0.9832], ["N", "1a", 0.7775, 0.5592, 0.0344], ["N", "1a", 0.7797, 0.7372, 0.7596], ["N", "1a", 0.9633, 0.7416, 0.492]], "relaxed_in": "r²SCAN", "starting_structure": "a calculated one from the Materials Project"}, "ground_state": {"method": "r²SCAN", "program": "dft", "energy_above_hull_meV_per_atom": 0, "magnetic_order": "none"}, "notes_on_the_results": {"notes": ["Every transition is moved up by 0.75 eV, which makes the least direct gap 3.28 eV, as in HSE06. The band gap in HSE06 is 3.18 eV, and without phonons nothing is absorbed between the two.", "The transition across r²SCAN's least direct gap, at Γ, is weak: its Kane energy 2|p|²/m is 0.02 eV, as a mean over polarisations. The first transition at that point whose mean Kane energy is 1 eV or more lies 0.81 eV higher.", "Direct absorption that is under 1 per μm, but can still matter in a thick piece, begins at the least direct gap of 3.28 eV.", "Some polarisation reaches 1 per μm at 3.61 eV, and at 3.89 eV all of them do, a spread of 0.29 eV. The first polarisation lies at 38° from c and the last at 54° from a, 89° apart.", "Up to 10 eV, the mean ε₂, smoothed by 0.1 eV, has a peak of 7.3 at 5.4 eV.", "Sunlight (AM1.5G) offers 1.1 mA/cm² above the band gap of 3.18 eV, of which a film 500 nm thick on a mirror, with no reflection at its front, absorbs 0.3 by direct transitions. With only the radiative loss of a perfect absorber with that gap, a film's efficiency would be 0.7%."]}, "run_times": {"this_property": ["HSE06 single point with band energies (40 atoms, 3×3×3 k-mesh, bands at 8 k-points): 1.9 min on 32 vCPUs (AMD EPYC).", "r²SCAN single point with independent-particle optics (40 atoms, 48 k-points, 464 bands, k·p interpolation between the k-points): 3.2 min on 16 vCPUs (AMD EPYC).", "r²SCAN single point with independent-particle optics (40 atoms, 48 k-points, 1 k-point for the optics, 141 empty bands): 2.0 min on 16 vCPUs (AMD EPYC).", "Together these used 2.4 vCPU-hours."]}}